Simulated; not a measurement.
{"formula": "Y3Mg3CuAuGa", "space_group": "P-6", "property": "Mössbauer parameters", "of": {"nucleus": "197Au"}, "method": {"name": "r²SCAN", "program": "dft", "known_error": "Those of linear gold(I) were 11 to 38% too small, and those of square-planar gold(III) up to 1.9 mm/s off, most of all where the measured one is near zero."}, "notes": ["Spin–orbit coupling is left out, which can move the gradients at and beside Au. In our tests it moved some heavy elements' by next to nothing, and Bi's in Bi₂Se₃ by over half.", "The line was fitted to shifts from −1.47 to +2.45 mm/s, so one outside that range may be further off."], "structure": {"cell": {"a": 7.614, "c": 3.985}, "sites": [["Y", "3j", 0.0059, 0.4142, 0], ["Mg", "3k", -0.0018, 0.758, 0.5], ["Cu", "1a", 0, 0, 0], ["Au", "1d", "1/3", "2/3", 0.5], ["Ga", "1f", "2/3", "1/3", 0.5]], "relaxed_in": "r²SCAN", "starting_structure": "a calculated one from the Open Quantum Materials Database"}, "values": {"sites": {"Au": {"isomer_shift_mm_per_s": null, "quadrupole_splitting_mm_per_s": 2.58, "Vzz_1e21_V_per_m2": 24.4, "asymmetry": 0, "Vzz_axis": "along c"}}}, "ground_state": {"method": "r²SCAN", "program": "dft", "energy_above_hull_meV_per_atom": 13, "magnetic_order": "none"}, "notes_on_the_results": {"notes": ["The parameters are for atoms at rest. Velocities are for the γ ray of 77.3 keV. The splitting has the sign of eQVzz, for the ground level's tabulated quadrupole moment Q of +547 mb (Stone, IAEA, INDC(NDS)-0833, 2021).", "At Au the isomer shift comes out as +6.67 mm/s.", "By Löwdin's projections in the DFT code, Au's d orbitals hold 9.58 electrons, and dxy + dx²−y² − (dxz + dyz)/2 − dz² is +0.02, with z along the axis of Vzz. These counts move charge from anions to cations, so they compare only between sites with like neighbours, and to about 0.03 electron. A positive imbalance makes Vzz more positive, but uneven p orbitals, which aren't counted, often outweigh it.", "The isomer shift is against a source in Pt, from the density at the nucleus by a straight line that is fitted to the measured shifts of 12 sites. It misses those by nearly a fifth of their range, so the shift isn't given as a value."]}, "run_times": {"this_property": ["r²SCAN single point with electric field gradients (9 atoms, 2,541 k-points): 3.2 min on 4 vCPUs (Intel Xeon).", "r²SCAN single point with electric field gradients on a coarser k-mesh as a check (9 atoms, 1,200 k-points): 3.0 min on 4 vCPUs (Intel Xeon).", "r²SCAN single point (9 atoms, 588 k-points): 42 s on 4 vCPUs (AMD EPYC).", "Together these used 28 vCPU-minutes."]}}